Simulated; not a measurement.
{"formula": "Ba8RhP3Br4", "space_group": "R-3m", "property": "relaxed structure and formation energy", "method": {"name": "r²SCAN+rVV10", "program": "dft"}, "notes": ["A learned potential took the relaxation's first steps, and DFT finished it. No distortion of lower symmetry was looked for, except any that an order of spins or orbitals brings, so the crystal may be unstable against one.", "The hull is built from a list of measured and predicted phases of these elements, in the same method. Most of those were relaxed by a learned potential and then loosely by DFT, which in a few left the potential's cell as it was.", "In our tests the cohesive energies of 22 transition metals missed by 0.4 eV per atom on average, and a compound carries its elements' errors in proportion.", "A label such as Ba1 counts that element's sites, in the structure's order.", "Our list of phases has no other structure of this formula, so none was compared.", "In our tests on compounds of Rh, Ir, Pd, Pt or Au with oxygen or a halogen, the gap in r²SCAN+rVV10 was typically 30 to 50% narrower than HSE06's, which may itself be too wide."], "caution": "Some of these results are doubtful; see the notes after them.", "values": {"formation_energy_eV_per_atom": -1.671, "energy_above_hull_meV_per_atom": 0, "cohesive_energy_eV_per_atom": 4.18, "band_gap_eV": 1.67, "density_g_per_cm3": 4.64, "volume_Å3_per_atom": 36.14, "magnetic_order": "none", "dimensions_of_bonding": 3, "is_polar": false, "nearest_neighbours_Å": {"Ba–Rh": 3.1, "Ba–P": 3.16, "Ba–Br": 3.47}, "neighbours": {"Ba1": "3 P at 3.16 Å and 3 Br at 3.47 Å [BaP₃Br₃ octahedron, angles 84 to 94°]", "Ba2": "1 Rh at 3.10 Å, 2 P at 3.16 Å and 3 Br (2 at 3.48 and 1 at 3.53 Å)", "Rh": "6 Ba at 3.10 Å [octahedron, angles 86 to 94°]", "P": "6 Ba at 3.16 Å", "Br1": "6 Ba at 3.53 Å", "Br2": "6 Ba (2 at 3.47 and 4 at 3.48 Å)"}, "lowest_mixture_of_other_formulas": [{"formula": "Ba2PBr", "space_group": "R-3m", "share_of_atoms": 0.75, "formation_energy_eV_per_atom": -1.852, "structure_is_by_analogy": true}, {"formula": "Ba3RhBr2", "space_group": "Immm", "share_of_atoms": 0.141, "formation_energy_eV_per_atom": -1.396, "structure_is_from": "Alexandria"}, {"formula": "Ba2Rh2Br", "space_group": "R-3m", "share_of_atoms": 0.078, "formation_energy_eV_per_atom": -0.943, "structure_is_by_analogy": true}, {"formula": "Ba3Rh", "space_group": "C2/m", "share_of_atoms": 0.031, "formation_energy_eV_per_atom": -0.191, "structure_is_by_analogy": true}], "energy_above_that_mixture_meV_per_atom": -6}, "structure": {"cell": {"a": 9.244, "c": 23.436}, "sites": [["Ba", "6c", 0, 0, 0.261], ["Ba", "18h", 0.1637, 0.8363, 0.0703], ["Rh", "3a", 0, 0, 0], ["P", "9e", 0.5, 0, 0], ["Br", "3b", 0, 0, 0.5], ["Br", "9d", 0.5, 0, 0.5]], "relaxed_in": "r²SCAN+rVV10", "before_relaxation": {"source": "a calculated one from the Alexandria database", "space_group": "R-3m", "cell": {"a": 9.324, "c": 24.073}, "sites": [["Ba", "6c", 0, 0, 0.2621], ["Ba", "18h", 0.1646, 0.8354, 0.0696], ["Rh", "3a", 0, 0, 0], ["P", "9e", 0.5, 0, 0], ["Br", "3b", 0, 0, 0.5], ["Br", "9d", 0.5, 0, 0.5]]}}, "notes_on_the_results": {"notes": ["Through its 3 P and 3 Br, Ba1 shares edges with 12 Ba, and corners with 6 Ba (Ba–P/Br–Ba 180°). Through its 2 P and 3 Br, Ba2 shares edges with 8 Ba, and corners with 9 Ba (Ba–P/Br–Ba 81 to 180°). That count leaves out Rh.", "The formation energy is relative to bcc Ba, fcc Rh, black P (measured enthalpies usually start from red P or else from white P, which lies higher) and solid Br₂.", "No moments survive from a start with parallel spins.", "Whether the band gap is direct is left open, since the calculated cell is nearly 4 copies of a smaller one, whose bands it folds together."], "on_the_method": {"known_error": "On compounds with a large volume per atom in our tests, it missed measured formation enthalpies by 0.06 eV per atom and volumes by 1.7% on average. Its competing phases and elements may have used any of our builds. Put on one zero, their energies agreed within 0.13 meV per atom in nine of ten, but about one magnetic run in fifty ended in another state."}}, "run_times": {"relaxation_and_ground_state": ["The learned potential PET-MAD, first guess at the structure, which DFT may not use (16 atoms): 18 s on 4 vCPUs (AMD EPYC).", "r²SCAN+rVV10 single point (16 atoms, 16 k-points, spin-polarised): 15 s on 4 vCPUs (AMD EPYC).", "r²SCAN+rVV10 relaxation, 2 runs (16 atoms): 6 s (4×4×4 k-mesh, 2 steps) and 13 s (16 k-points, 5 steps) on 16 vCPUs (AMD EPYC).", "r²SCAN+rVV10 single point with band energies, 2 runs (16 atoms, 16 k-points): 8 s (bands at 20 k-points) and 10 s (bands at 30 k-points) on 16 vCPUs (AMD EPYC).", "Together these used 12 vCPU-minutes."]}}